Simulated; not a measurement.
{"formula": "Ba2YFeO5", "space_group": "P2_1/c", "property": "electronic permittivity and Born charges", "method": {"name": "HSE06 perturbation theory, with the ions held, on the structure from r²SCAN+U (U = 2.5 eV on Fe), in its magnetic order and averaged over that order's domains", "program": "dft", "known_error": "In our tests of HSE06 on 15 magnetic insulators, beside four in which it gave no value or didn't finish, the electronic permittivity was typically 6% from the measured one, and no crystal's mean error was much over 10%, except in two compounds of Eu, whose values were 20 and 51% too high."}, "notes": ["The indices and the reflectance, at normal incidence, hold well below the gap and above the vibrations, and the polarisability is by Clausius and Mossotti's relation. A single permittivity is a mean over directions, and the single index and the reflectance follow from the mean electronic permittivity. The principal indices are listed lowest first, and the birefringence is their spread.", "Tensors have x along a and y in the plane of a and b, and a Born tensor is that of the atom at its site's listed position, with a row for each direction of the field. An element's sites are numbered in the structure's order.", "The structure's stability wasn't tested in HSE06.", "The remaining notes are on the crystal's structure and ground state.", "In our tests on oxides, the gap in r²SCAN with a U missed measured ones by 0.5 eV on average, and was about as often too wide as too narrow.", "r²SCAN+U can choose the wrong magnetic order, or give one to a crystal that really has none."], "values": {"electronic_permittivity": 3.8, "refractive_index": 1.95, "principal_refractive_indices": [1.935, 1.941, 1.97], "birefringence": 0.035, "reflectance_below_the_gap": 0.104, "electronic_polarisability_Å3_per_formula_unit": 17.3, "electronic_permittivity_tensor": [[3.85, 0, 0.05], [0, 3.77, 0], [0.05, 0, 3.77]], "born_charges_e": [{"site": "Ba1", "mean": 2.68, "tensor": [[2.59, 0.03, -0.03], [0.08, 2.59, 0.07], [-0.11, 0.14, 2.86]]}, {"site": "Ba2", "mean": 2.67, "tensor": [[2.62, 0.01, 0.14], [0.04, 2.59, -0.05], [0.19, -0.13, 2.79]]}, {"site": "Y", "mean": 4.1, "tensor": [[3.89, 0.02, -0.13], [-0.04, 4.28, 0.06], [0.08, -0.12, 4.12]]}, {"site": "Fe", "mean": 2.66, "tensor": [[3.03, 0.02, 0.28], [0.01, 2.55, -0.02], [0.16, -0.06, 2.39]]}, {"site": "O1", "mean": -2.68, "tensor": [[-2.32, 0, 0.03], [0.06, -2.89, 0.57], [-0.15, 0.64, -2.85]]}, {"site": "O2", "mean": -2.34, "tensor": [[-3.23, -0.11, 0.43], [-0.11, -1.74, 0.03], [0.53, 0.03, -2.05]]}, {"site": "O3", "mean": -2.39, "tensor": [[-1.84, 0.01, 0.08], [0.01, -2.75, -0.78], [0.07, -0.69, -2.57]]}, {"site": "O4", "mean": -2.34, "tensor": [[-1.79, -0.03, -0.1], [-0.03, -2.89, 0.64], [-0.04, 0.47, -2.33]]}, {"site": "O5", "mean": -2.35, "tensor": [[-2.94, -0.11, -0.7], [-0.09, -1.74, -0.06], [-0.74, -0.06, -2.37]]}]}, "structure": {"cell": {"a": 7.837, "b": 6.085, "c": 14.631, "beta": 120.41}, "sites": [["Ba", "4e", 0.1127, 0.241, 0.1184], ["Ba", "4e", 0.366, 0.738, 0.3479], ["Y", "4e", 0.138, 0.2516, 0.87], ["Fe", "4e", 0.3411, 0.7353, 0.0837], ["O", "4e", 0.0289, 0.5507, 0.7751], ["O", "4e", 0.1588, 0.735, 0.6314], ["O", "4e", 0.2555, 0.5492, 0.4761], ["O", "4e", 0.2899, 0.046, 0.5212], ["O", "4e", 0.3858, 0.2343, 0.8226]], "relaxed_in": "r²SCAN+U (U = 2.5 eV on Fe)", "starting_structure": "a calculated one from the Materials Project"}, "ground_state": {"method": "r²SCAN+U", "program": "dft", "energy_above_hull_meV_per_atom": 0, "magnetic_order": "antiferromagnetic"}, "run_times": {"this_property": ["HSE06 single point (72 atoms, 4 k-points, spin-polarised): 2.5 min on 16 vCPUs (AMD EPYC).", "HSE06 DFPT permittivity and Born charges with their ground state (72 atoms, 4 k-points, spin-polarised): 7.7 h on 32 vCPUs (AMD EPYC).", "Together these used 247 vCPU-hours."]}}